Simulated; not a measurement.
{"formula": "LaAg", "space_group": "Pm-3m", "property": "the bulk modulus, at the volume where the RPA's energy is least", "method": {"name": "the RPA on the bulk modulus, starting from the crystal as relaxed in r²SCAN", "program": "our DFT code", "by_quantity": ["bulk modulus: RPA"], "in_general": "Exact exchange plus correlation in the random-phase approximation (RPA), on r²SCAN's orbitals, at five volumes, without vibrations. The ground state's own method gives the curve's shape. Against measurements listed by Goldzak et al. (2022) and Levämäki et al. (2014), it missed on average by 2% for seven simple insulators, 4% for ten nonmagnetic transition metals and 7% for five soft metals. r²SCAN missed by 3, 8 and 6%. VASP gives the exchange and correlation energies, or our DFT code for a soft metal, and in a check the other repeats them. Our own scripts choose the cells, combine and extrapolate the runs, and fit the curve.", "caveats": ["The error is judged from the energies' scatter and their changes with the settings, and from the error of the volume, on which a modulus depends steeply. It leaves out the RPA's own error."]}, "notes": ["Our DFT code calculated the energy by the RPA, with exact exchange, on r²SCAN's orbitals, at 22.75, 25.15, 27.79, 30.72 and 33.95 Å³ per atom.", "The error is judged from the energies' scatter and their changes with the settings, and from the error of the volume, on which a modulus depends steeply. It leaves out the RPA's own error. The calculations went as far as 216 k-points."], "values": {"bulk_modulus_by_the_RPA_in_GPa": 59}, "structure": {"cell": {"a": 3.816}, "sites": [["La", "1a", 0, 0, 0], ["Ag", "1b", 0.5, 0.5, 0.5]], "relaxed_in": "r²SCAN", "starting_structure": "a calculated one from the Materials Project"}, "notes_on_the_results": {"notes": ["Bulk modulus by the RPA: 59 ± 3 GPa, at zero pressure and without vibrations. That is at 27.36 Å³ per atom, where its energy is least.", "From the same cells r²SCAN gives 55 GPa, at its own 27.79 Å³ per atom, and 59 at the RPA's volume.", "At those volumes the RPA's energy lies 191, 35, 0, 60 and 198 meV per atom above the lowest of them, and r²SCAN's figures are 218, 51, 0, 44 and 165.", "r²SCAN's curve is scaled and tilted to fit the RPA's energies, which scatter about it by 0.9 meV per atom. The symmetry is kept, so nothing here tests whether the crystal is stable."], "on_the_method": {"uncertainty_of_the_calculation": {"bulk modulus": "2.3 GPa"}}}, "run_times": {"this_calculation": ["Our DFT code, r²SCAN relaxation in a fixed cell, 5 runs (2 atoms, 4,000 k-points, 1 step): 6 to 7 s each on 4 vCPUs (AMD EPYC), summing to 33 s.", "Our DFT code, RPA@r²SCAN total energy at reduced cutoffs with its ground state, 8 runs (2 atoms, 200 eV response cutoff): from 78 s (4×4×4 k-mesh, 114 empty bands) to 15 min (6×6×6 k-mesh, 103 empty bands) on 16 vCPUs, summing to 46 min.", "Our DFT code, RPA@r²SCAN total energy at reduced cutoffs with its ground state, 2 runs (2 atoms, 6×6×6 k-mesh, 200 eV response cutoff): 8.6 min (139 empty bands) and 16 min (154 empty bands) on 32 vCPUs.", "Our DFT code, r²SCAN single point, 5 runs (2 atoms, 800 eV cutoff): from 7 s (15×15×15 k-mesh) to 16 s (16×16×16 k-mesh) on 4 vCPUs (AMD EPYC), summing to 58 s.", "Our DFT code, RPA@r²SCAN total energy with its ground state, 5 runs (2 atoms, 4×4×4 k-mesh, 400 eV response cutoff): from 2.0 min (357 empty bands) to 8.3 min (436 empty bands) on 16 vCPUs, summing to 20 min.", "Together these used 31 vCPU-hours."]}}